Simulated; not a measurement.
{"formula": "FePdAu", "space_group": "Cmcm", "property": "magnetic ground state among collinear orders", "method": {"name": "r²SCAN", "program": "dft", "known_error": "On metals of V to Ni other than oxides and halides in our tests, it told rightly whether a magnet has a net moment or is an antiferromagnet in 82 of 96, made strong magnets' net moments 14% too large on average, and gave moments to 13 of 22 that have no magnetic order. Its competing phases and elements may have used any of our builds. Put on one zero, their energies agreed within 0.13 meV per atom in nine of ten, but about one magnetic run in fifty ended in another state."}, "notes": ["The moments are spins alone, and a site's is that within a sphere whose radius is about 0.4 of its atom's shortest bond.", "The values with spin–orbit coupling rest on a further run, with no atom moved and the spins started along c. All the others leave it out.", "Moments that are too large can reverse the polarisation's sign, as they do in iron.", "r²SCAN puts the magnetic metals Cr, Fe and Co too low in energy beside many of their compounds, so one that has been made can seem unstable, most of all where that element is among its competing phases.", "In our tests r²SCAN made most magnetic metals' net moments too large, a few by over half. A weak moment can be several times too large, and even a large one may not be real."], "caution": "Some of these results are doubtful; see the notes after them.", "structure": {"cell": {"a": 3.851, "b": 11.883, "c": 3.943}, "sites": [["Fe", "4c", 0, 0.0761, 0.25], ["Pd", "4c", 0, 0.4237, 0.25], ["Au", "4c", 0, 0.7485, 0.25]], "relaxed_in": "r²SCAN", "starting_structure": "a calculated one from the Alexandria database"}, "values": {"magnetic_order": "ferromagnetic", "kind_of_order_is_decided_in_this_method": true, "net_moment_μB_per_formula_unit": 3.47, "magnetisation_T": 0.9, "site_moments_μB": {"Fe": 3.32, "Pd": 0.24, "Au": 0.04}, "spin_polarisation_at_fermi_level_percent": -62, "with_spin_orbit": {"sizes_of_spin_moments_μB": {"Fe": 3.29, "Pd": 0.22}, "net_spin_moment_μB_per_formula_unit": 3.4}, "without_it_on_the_same_k_points": {"sizes_of_spin_moments_μB": {"Fe": 3.29, "Pd": 0.22}, "net_spin_moment_μB_per_formula_unit": 3.38}, "list_of_orders": [{"order": "parallel spins", "energy_meV_per_magnetic_atom": 0}, {"order": "spins opposed in none of the Fe–Fe pairs at 2.66 Å, none at 3.87 Å, all at 4.96 Å and all at 6.21 Å", "energy_meV_per_magnetic_atom": 32}, {"order": "spins opposed in 1/4 of the Fe–Fe pairs at 2.66 Å, none at 3.87 Å, 3/4 at 4.96 Å and all at 6.21 Å", "energy_meV_per_magnetic_atom": 47}, {"order": "spins opposed in half of the Fe–Fe pairs at 2.66 Å, none at 3.87 Å, half at 4.96 Å and all at 6.21 Å", "energy_meV_per_magnetic_atom": 75}, {"order": "spins opposed in all of the Fe–Fe pairs at 2.66 Å, all at 3.87 Å, half at 4.96 Å and half at 6.21 Å", "energy_meV_per_magnetic_atom": 131}]}, "ground_state": {"method": "r²SCAN", "program": "dft", "energy_above_hull_meV_per_atom": 61}, "notes_on_the_results": {"notes": ["By their coarse meshes of k-points, the list's energies can be several meV off.", "The polarisation is averaged over about 0.1 eV, and is negative since it favours the minority spin.", "This is the lowest state found from 11 collinear starts. The list's distances and energies, per Fe, are from rougher runs with fewer k-points, on the structure relaxed from parallel spins. With the two compared states relaxed and with the full k-points, the best other state lies 28 meV per Fe higher. The list leaves out further states, from +79 up."]}}